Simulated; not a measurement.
{"formula": "Gd2Mo4O15", "space_group": "P-1", "property": "Mössbauer parameters", "of": {"nucleus": "155Gd"}, "method": {"name": "r²SCAN", "program": "dft", "known_error": "In our tests its isomer shifts missed 17 measured ones by 0.02 mm/s on average, of a range of 0.7."}, "notes": ["The parameters are for atoms at rest. Velocities are for the γ ray of 86.5 keV. The coupling is eQVzz, for the ground level's tabulated quadrupole moment Q of +1270 mb (Stone, IAEA, INDC(NDS)-0833, 2021). A site's number counts its element's sites in the structure's order.", "The isomer shift is against a source in SmPd₃, from the density at the nucleus by a straight line that is fitted to the measured shifts of 17 sites. Thirteen of those sites are in closely related silicides, and none is in an oxide. In our tests on three metals, Vzz was 0.4 to 1.6 times the measured one.", "Spin–orbit coupling is left out, which can move the gradients at and beside Gd. In our tests it moved some heavy elements' by next to nothing, and Bi's in Bi₂Se₃ by over half.", "The gradients are those of the magnetic state, whose order, uneven filling of the orbitals or slight distortion can give a site a gradient or an asymmetry that the structure's symmetry forbids.", "The remaining notes are on the crystal's structure and ground state.", "The gap in r²SCAN is typically 20 to 30% too narrow, by our tests.", "r²SCAN can choose the wrong magnetic order, or give one to a crystal that really has none."], "caution": "The crystal's structure or ground state is in some doubt; see the notes after the results.", "values": {"sites": {"Gd1": {"isomer_shift_mm_per_s": 0.6, "quadrupole_coupling_mm_per_s": 4.24, "Vzz_1e21_V_per_m2": 9.63, "asymmetry": 0.44, "Vzz_axis": "at 75° to its shortest bond (to O)"}, "Gd2": {"isomer_shift_mm_per_s": 0.58, "quadrupole_coupling_mm_per_s": 6.1, "Vzz_1e21_V_per_m2": 13.8, "asymmetry": 0.58, "Vzz_axis": "at 53° to its shortest bond (to O)"}, "Gd3": {"isomer_shift_mm_per_s": 0.6, "quadrupole_coupling_mm_per_s": 4.59, "Vzz_1e21_V_per_m2": 10.4, "asymmetry": 0.49, "Vzz_axis": "at 82° to its shortest bond (to O)"}}, "mean_isomer_shift_mm_per_s": 0.59}, "structure": {"cell": {"a": 9.344, "b": 10.924, "c": 11.472, "alpha": 104.42, "beta": 109.26, "gamma": 108.98}, "sites": [["Gd", "2i", 0.2142, 0.5561, 0.5894], ["Gd", "2i", 0.2355, 0.7239, 0.1754], ["Gd", "2i", 0.3358, 0.1598, 0.7981], ["Mo", "2i", 0.0664, 0.3687, 0.2023], ["Mo", "2i", 0.0859, 0.8115, 0.4473], ["Mo", "2i", 0.0885, 0.032, 0.1818], ["Mo", "2i", 0.2666, 0.4823, 0.9188], ["Mo", "2i", 0.4153, 0.2771, 0.5187], ["Mo", "2i", 0.4765, 0.0654, 0.1337], ["O", "1a", 0, 0, 0], ["O", "2i", 0.0301, 0.4349, 0.3419], ["O", "2i", 0.0339, 0.6594, 0.4881], ["O", "2i", 0.0529, 0.4204, 0.8865], ["O", "2i", 0.0954, 0.0049, 0.8013], ["O", "2i", 0.1034, 0.1993, 0.666], ["O", "2i", 0.1085, 0.8783, 0.1671], ["O", "2i", 0.1199, 0.7132, 0.9491], ["O", "2i", 0.1485, 0.2452, 0.2251], ["O", "2i", 0.1892, 0.9655, 0.5939], ["O", "2i", 0.2197, 0.51, 0.1984], ["O", "2i", 0.2271, 0.8078, 0.3774], ["O", "2i", 0.2453, 0.1178, 0.3807], ["O", "2i", 0.2896, 0.5169, 0.7825], ["O", "2i", 0.3259, 0.1103, 0.1653], ["O", "2i", 0.3344, 0.3545, 0.9448], ["O", "2i", 0.3324, 0.786, 0.7524], ["O", "2i", 0.3409, 0.4035, 0.5474], ["O", "2i", 0.3836, 0.6447, 0.0655], ["O", "2i", 0.4156, 0.0596, 0.9602], ["O", "2i", 0.4159, 0.6649, 0.5213], ["O", "2i", 0.4535, 0.9268, 0.198], ["O", "2i", 0.4739, 0.2353, 0.6619]], "relaxed_in": "r²SCAN", "starting_structure": "a measured one from the Crystallography Open Database"}, "ground_state": {"method": "r²SCAN", "program": "dft", "energy_above_hull_meV_per_atom": 0, "magnetic_order": "antiferromagnetic", "kind_of_order_is_decided_in_this_method": false}, "notes_on_the_results": {"notes": ["No hyperfine field is given, since in our tests at Eu and Gd its contact part was 3 to 8 times the whole measured field.", "The remaining notes are on the crystal's structure and ground state.", "The magnetic order is undecided, since the lowest states are too close to rank with confidence."]}, "run_times": {"this_property": ["r²SCAN single point with electric field gradients (63 atoms, 48 k-points, spin-polarised): 9.6 min on 16 vCPUs (AMD EPYC)."]}}